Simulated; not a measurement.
{"formula": "PdS2", "space_group": "Pbca", "property": "relaxed structure and ground state", "method": {"name": "PBE", "program": "VASP 6.6.1", "in_general": "The crystal is relaxed with density functional theory in VASP, a plane-wave PAW code, using PBE, a GGA functional, with spin. DFT starts from a learned potential's guess (PET-MAD or PET-OMat) where that lies near the starting structure, and from the starting structure too where the guess goes far. A few collinear magnetic orders are tried wherever a moment survives, and the relaxation keeps the starting symmetry unless such an order lowers it. All this is at 0 K, for perfectly ordered crystals, without zero-point energy, spin–orbit coupling, a Hubbard U or long-range dispersion forces. VASP gives the energies, forces and stresses, and our own optimiser moves the atoms and the cell, with the stress corrected for the finite cutoff."}, "values": {"volume_Å3_per_atom": 22.52, "density_g_per_cm3": 4.19, "formation_energy_eV_per_atom": -0.287, "band_gap_eV": 0.72, "least_direct_gap_eV": 1.36, "magnetic_order": "none"}, "structure": {"cell": {"a": 5.49, "b": 5.584, "c": 8.813}, "sites": [["Pd", "4a", 0, 0, 0], ["S", "8c", 0.105, 0.1113, 0.4286]], "relaxed_in": "PBE", "starting_structure": "a measured one from the Crystallography Open Database", "before_relaxation": {"space_group": "Pbca", "cell": {"a": 5.46, "b": 5.541, "c": 7.531}, "sites": [["Pd", "4a", 0, 0, 0], ["S", "8c", 0.107, 0.112, 0.425]]}}, "measured": ["Measured at an unlisted temperature: a = 5.460 Å, b = 5.541 Å and c = 7.531 Å (Grønvold and Røst, Acta Crystallographica 10, 329, 1957; COD 2310589). The relaxed volume is 18.6% larger. In the measured cell, the relaxed fractional coordinates put every atom within 0.03 Å of its measured place."], "notes_on_the_results": {"notes": ["Relaxed PdS₂: space group Pbca, 12 atoms in the primitive cell, 22.52 Å³ per atom, 4.19 g/cm³", "Neighbours: Pd has 4 S (2 at 2.33 and 2 at 2.34 Å) [PdS₄ square, angles 87 to 93°]. S has 1 S at 2.11 Å and 2 Pd at 2.33 and 2.34 Å. The shortest Pd–Pd distance is 3.92 Å.", "The strongest bonds, judged by their lengths, form layers, and the shortest contact between those is Pd–S at 3.87 Å.", "Formation energy: −0.287 eV per atom, from fcc Pd (space group Fm-3m, ferromagnetic in PBE, unlike the real metal) and orthorhombic S₈ (space group Fddd).", "Magnetism: no moments survive from a start with parallel spins.", "Band gap (PBE): 0.72 eV, indirect, from Γ to a point near k = (0.4, 0.45, 0.04). The least direct gap is 1.36 eV, at a point near k = (0.33, 0, 0). Here k is in the reciprocal axes of the conventional cell."]}, "run_times": {"this_calculation": ["VASP, PBE single point, 2 runs (12 atoms): 49 s (24 k-points, spin-polarised, light settings) and 92 s (128 k-points) on 16 vCPUs (AMD EPYC).", "The learned potential PET-OMat, finite-difference Hessian to precondition DFT's relaxation, 3 runs (12 atoms): 8 to 12 s each on 4 vCPUs (AMD EPYC), summing to 30 s.", "VASP, PBE relaxation, 3 runs (12 atoms): from 99 s (36 k-points, 3 steps) to 3.4 min (36 k-points, 7 steps) on 16 vCPUs, summing to 7.8 min.", "VASP, PBE single point with band energies (12 atoms, 72 k-points, bands at 128 k-points): 4.2 min on 16 vCPUs (AMD EPYC).", "Together these used 3.9 vCPU-hours."]}}